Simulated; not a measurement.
{"formula": "Si", "space_group": "Fd-3m", "property": "the elastic constants, and the bulk, shear and Young's moduli, in a hybrid", "method": {"name": "small strains in a hybrid, starting from the crystal as relaxed in r²SCANh", "program": "dft", "run_in": "r²SCANh", "as_run": ["The DFT code strained the relaxed crystal in r²SCANh. Its stresses are corrected for a coarse k-mesh by runs of r²SCAN."], "in_general": "The crystal is strained slightly along each independent direction, in the hybrid that relaxed it and its own magnetic order. Each cell's atoms are relaxed on a coarse k-mesh, and r²SCAN's change of stress on a fine one corrects for that, except in a magnetic or correlated insulator, or where a strain nearly closes r²SCAN's gap. The moduli are Hill's means at 0 K. The DFT code relaxes the crystal and each strained cell's atoms, and gives the stresses. Our own scripts combine them and fit the constants."}, "notes": ["The DFT code strained the relaxed crystal in r²SCANh. Its stresses are corrected for a coarse k-mesh by runs of r²SCAN."], "structure": {"origin_choice": 2, "cell": {"a": 5.439}, "sites": [["Si", "8a", 0.125, 0.125, 0.125]], "relaxed_in": "r²SCANh", "starting_structure": "a measured one from the Crystallography Open Database"}, "values": {"bulk_modulus_in_GPa": 99, "shear_modulus_in_GPa": 70, "Young's_modulus_in_GPa": 170}, "notes_on_the_results": {"notes": ["Elastic constants in GPa (atoms relaxed under strains of about 1%): C₁₁ = 171, C₁₂ = 62.6, C₄₄ = 83.4.", "A polycrystal, by Hill's mean: bulk modulus 98.9 GPa, shear modulus 70.2 GPa, Young's modulus 170 GPa, Poisson's ratio 0.21.", "Held at the hybrid's lattice and not its own, and with its atoms relaxed, r²SCAN gives a bulk modulus of 98.1 GPa and a shear modulus of 68.7 GPa."]}, "run_times": {"this_calculation": ["r²SCAN relaxation in a fixed cell for the elastic constants, 3 runs (2 atoms, 11×11×11 k-mesh): from 2 s (1 step) to 6 s (3 steps) on 4 vCPUs (AMD EPYC), summing to 14 s.", "r²SCANh relaxation in a fixed cell for the elastic constants, 2 runs (2 atoms, 6×6×6 k-mesh, 2 steps): 15 to 17 s each on 16 vCPUs (Intel Xeon).", "r²SCAN single point for the elastic constants, 4 runs (2 atoms): from 1 s (6×6×6 k-mesh) to 2 s (11×11×11 k-mesh) on 4 vCPUs (AMD EPYC), summing to 6 s.", "Together these used 9.9 vCPU-minutes."]}}